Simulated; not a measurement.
{"formula": "Li2FeF5", "space_group": "C2/c", "property": "lattice thermal conductivity", "of": {"temperature_K": 300}, "method": {"name": "the phonons' Boltzmann equation with three-phonon, four-phonon and isotope scattering but none by spins, and wave-like tunnelling between branches, on forces from r²SCAN+U", "program": "The DFT code, phono3py 4.13 and FourPhonon 1.3, with our own scripts for the force constants", "known_error": "In our test of r²SCAN near 300 K on 7 crystals with such strongly damped phonons, it was typically a factor of 1.4 from the measured value, and mostly too low. None of those was a metal or a magnet, or held hydrogen."}, "notes": ["The crystal is taken as perfectly ordered, and any mixing of its elements on one kind of site, as in a solid solution, would usually lower the conductivity, and greatly if their masses differ widely.", "The conductivity is a mean over directions, for the perfect lattice as it is at 0 K, whether or not that survives to this temperature.", "The force constants were fitted to the forces in 46 randomly displaced supercells, with Born charges found by perturbation theory with PBEsol+U, on the crystal as relaxed in that, with a U of 3.5 eV on Fe.", "The forces are those of the antiferromagnetic state that was calculated, at 0 K. Heat that the spins carry is left out, and so is their scattering of phonons. That scattering would lower the lattice's part, above all where the spins are disordered. In our test at 300 K, MnF₂, MnO and MnTe, and NiO and Fe₂O₃ with a U, came out at 0.7 to 1.4 times their measured conductivities, but Cr₂O₃ at 3.4 times.", "The strongest bonds set the cubic forces' share, which says little of a loosely held atom.", "The carriers' medians are weighted by the heat that each mode carries, and that of the free path needn't be the product of the other two. These medians follow whichever modes still carry the heat, so more scattering can raise them.", "Branches are counted from the lowest at each wavevector.", "The phonons' mesh has 450 wavevectors, and a listed mode's share of the heat is that of all its equivalent wavevectors together. The modes nearest Γ also stand for the longer waves that the mesh misses, so their shares, and those of the lowest frequencies, depend on the mesh. The four-phonon rates are sampled at random, so the lifetime and share of a mode that is scattered mostly that way can be far off.", "Tunnelling between branches is in the conductivity, and is left out of the shares of the heat and of the medians.", "An element's sites are numbered in the order in which the structure lists them.", "The heat capacity and the diffusivity too are the vibrations' alone.", "Wavevectors q are in the reciprocal axes of the conventional cell.", "The remaining notes are on the crystal's structure and ground state.", "In our tests on five chlorides and bromides, the gap in r²SCAN with a U was up to 1.5 eV too narrow. We have tested no fluoride, whose gap may be several eV too narrow.", "r²SCAN+U can choose the wrong magnetic order, or give one to a crystal that really has none."], "caution": "Some of these results are doubtful; see the notes after them.", "structure": {"cell": {"a": 9.975, "b": 5.054, "c": 7.14, "beta": 111.65}, "sites": [["Li", "8f", 0.1362, 0.4818, 0.2304], ["Fe", "4a", 0, 0, 0], ["F", "4e", 0, 0.819, 0.25], ["F", "8f", 0.0821, 0.3247, 0.4508], ["F", "8f", 0.185, 0.1471, 0.1481]], "relaxed_in": "r²SCAN+U (U = 2.5 eV on Fe)", "starting_structure": "a calculated one from the Materials Project"}, "values": {"conductivity_W_per_m_K": 2.2, "conductivity_by_axis_W_per_m_K": {"a": 1.9, "b": 2.1, "c": 2.5}, "principal_conductivities_W_per_m_K": [1.9, 2.1, 2.5], "isotopically_pure_conductivity_W_per_m_K": 2.2, "conductivity_in_100_nm_grains_W_per_m_K": 1.9, "conductivity_by_axis_within_one_100_nm_grain_W_per_m_K": {"a": 1.6, "b": 1.9, "c": 2.3}, "frequency_below_which_heat_is_carried_in_100_nm_grains_cm-1": {"50%": 73, "90%": 310}, "percent_of_heat_by_the_lowest_three_branches_in_100_nm_grains": 65, "lattice_thermal_diffusivity_mm2_per_s": 0.66, "isochoric_heat_capacity_MJ_per_m3_K": 3.26, "heat_carriers": {"median_free_path_nm": 7.1, "median_speed_km_per_s": 2.6, "median_lifetime_ps": 2.0, "percent_of_heat_capacity_that_carries_half_the_heat": 0.92}, "frequency_below_which_heat_is_carried_cm-1": {"50%": 66, "90%": 272}, "percent_of_heat_by_frequency_cm-1": {"0 to 50": 34, "50 to 100": 36, "100 to 150": 12, "150 to 200": 5, "200 to 250": 2, "250 to 300": 2, "300 to 350": 1, "350 to 400": 1, "400 to 450": 2, "over 450": 5}, "percent_of_heat_by_branch": {"1": 22, "2": 27, "3": 21, "4": 4, "5": 4, "6": 2, "7 to 48": 20}, "modes_that_carry_the_most_heat": [{"branch": 1, "at": "q = (1/5, 0, 0)", "equivalent_wavevectors": 2, "frequency_cm-1": 19, "speed_km_per_s": 2.6, "lifetime_ps": 55, "percent_of_heat": 4.3}, {"branch": 2, "at": "q = (1/5, 0, 0)", "equivalent_wavevectors": 2, "frequency_cm-1": 21, "speed_km_per_s": 2.9, "lifetime_ps": 32, "percent_of_heat": 3.1}, {"branch": 3, "at": "q = (0, 1/9, 0)", "equivalent_wavevectors": 2, "frequency_cm-1": 41, "speed_km_per_s": 5.4, "lifetime_ps": 7.4, "percent_of_heat": 2.7}, {"branch": 3, "at": "q = (1/5, 1/9, 0)", "equivalent_wavevectors": 4, "frequency_cm-1": 54, "speed_km_per_s": 4.9, "lifetime_ps": 4.6, "percent_of_heat": 2.4}, {"branch": 3, "at": "q = (1/5, 0, 0)", "equivalent_wavevectors": 2, "frequency_cm-1": 36, "speed_km_per_s": 4.9, "lifetime_ps": 7.6, "percent_of_heat": 2.1}, {"branch": 2, "at": "q = (0, 1/9, 0)", "equivalent_wavevectors": 2, "frequency_cm-1": 22, "speed_km_per_s": 3.0, "lifetime_ps": 19, "percent_of_heat": 2.1}, {"branch": 1, "at": "q = (1/5, 0, −1/5)", "equivalent_wavevectors": 2, "frequency_cm-1": 25, "speed_km_per_s": 2.6, "lifetime_ps": 20, "percent_of_heat": 2.0}, {"branch": 2, "at": "q = (0, 1/9, 1/5)", "equivalent_wavevectors": 4, "frequency_cm-1": 44, "speed_km_per_s": 3.4, "lifetime_ps": 6.4, "percent_of_heat": 1.8}], "heat_capacity_weighted_anharmonic_linewidth_percent_of_frequency": 7.0, "that_linewidth_without_four_phonon_scattering_percent": 4.5, "cubic_forces_at_classical_thermal_displacements_percent_of_harmonic": 22, "four_phonon_percent_of_heat_carrying_phonons_scattering": 19, "tunnelling_percent_of_conductivity": 32}, "ground_state": {"method": "r²SCAN+U", "program": "dft", "energy_above_hull_meV_per_atom": 8, "magnetic_order": "antiferromagnetic"}, "notes_on_the_results": {"notes": ["The direction of the lowest principal value lies 6° from a.", "The conductivity would be 18% higher without four-phonon scattering, and unchanged in the relaxation-time approximation.", "Our own correction for the longest sound waves, which phono3py's mesh samples poorly, gives 10% of the conductivity.", "The grains' walls are taken to scatter every phonon. The conductivity in grains includes 0.69 W/(m K) of tunnelling, which was calculated again with the walls' scattering added to the modes' widths. The values by axis within one grain include tunnelling.", "Tunnelling isn't calculated again for the mean values without four-phonon scattering and with one isotope of each element, but is held at 0.69 W/(m K).", "By the fitted force constants, the lowest optical mode at Γ is 106 cm⁻¹, with 99% of its kinetic energy on F (39% on F3 and 31% on F1); and the lowest mode of the waves that double the cell, at the zone-boundary point q = (1, 0, 0), is 62 cm⁻¹, moving the atoms mostly along c, with 49% of its kinetic energy on Fe and 44% on F (21% on F2 and 13% on F1). A mode can be low because its atoms are heavy, so these shares needn't show which atom is held most loosely.", "At 300 K its phonons are strongly damped. Heat then also shifts their frequencies, which is left out, and can change the value by a third or more.", "A separate calculation of its harmonic spectrum, by frozen waves, found no imaginary mode at its own wavevectors."]}, "run_times": {"this_property": ["Drawing of randomly displaced supercells: 3 s on 4 vCPUs (AMD EPYC).", "r²SCAN+U single point, 50 runs (spin-polarised): from 16 s (96 atoms, 4 k-points) to 1.8 min (160 atoms, 6 k-points) on 16 vCPUs, summing to 36 min.", "PBEsol+U single point (32 atoms, 36 k-points, spin-polarised): 22 s on 4 vCPUs (Intel Xeon).", "PBEsol+U single point (32 atoms, 120 k-points, spin-polarised): 25 s on 16 vCPUs (Intel Xeon).", "PBEsol+U relaxation (32 atoms, 36 k-points, spin-polarised, 6 steps): 11 s on 16 vCPUs (Intel Xeon).", "PBEsol+U single point with band energies, 2 runs (32 atoms, 120 k-points, spin-polarised): 21 s (bands at 20 k-points) and 33 s (bands at 72 k-points) on 16 vCPUs (Intel Xeon).", "PBEsol+U DFPT permittivity and Born charges with their ground state (32 atoms, 50 k-points, further k-points of its own for the field's response, spin-polarised): 43 s on 16 vCPUs (Intel Xeon).", "phono3py and FourPhonon, phonon Boltzmann transport with three-phonon scattering and randomly sampled four-phonon processes, after a fit of force constants to given forces (16 atoms, 450 three-phonon q-points): 6.7 min on 16 vCPUs (AMD EPYC).", "Together these used 12 vCPU-hours."]}}